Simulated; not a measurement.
{"formula": "CsPbIBr2", "space_group": "P4/mbm", "property": "orbital make-up of the electronic states", "method": {"name": "r²SCAN+rVV10, with Löwdin's projections of the states", "program": "our DFT code", "known_error": "In our tests on 61 crystals, our DFT code and VASP agreed within 0.05 eV on a centre and 1 point on a share nine times in ten, but another choice of orbitals often changes a share by 10 to 60% of itself, and typically moves a centre by 0.1 eV, or by 0.3 for an early metal's d and 0.7 for a metal's p."}, "notes": ["Our DFT code projects the states on free atoms' orbitals, made orthogonal by Löwdin's method, and our own script averages over energy, so counts and shares are approximate.", "A shell's centre is the mean energy of the middle 80% of its filled states, over all its element's atoms, and its marks are the means around their 10% and 90% points. Its count includes its share of the bonds, so a formally empty shell has one too.", "Energies are from the valence-band top, and states are counted down to −17 eV. A shell may have gaps between its marks, so its centre is a mean and needn't be a level. Weight in a distant band can pull a mark far out, and the centre too.", "The shares of the highest filled and the lowest empty state are means over any states that are degenerate with them. Those within 0.3 eV can differ, since a flatter band nearby can outweigh that state.", "The rest of the states lies in shells that aren't named, such as most elements' outer s, or in no orbital, as between the atoms. Most metals' empty p shells aren't projected on, so their neighbours' counts and shares take in part of that weight.", "The empty d shell of Cs isn't projected on, so the other atoms' shares take in part of that weight.", "These states are calculated without spin–orbit coupling, which would split Br 4p, Cs 5p, I 5p and Pb 6p.", "The remaining notes are on the crystal's structure and ground state.", "Without spin–orbit coupling, the gap in r²SCAN+rVV10 of a compound of Pb, Bi or Po can be far wider than the real one, as it is in PbTe and Bi₂Te₃.", "With spin–orbit coupling a gap in r²SCAN+rVV10 is usually too narrow, so it needn't be nearer the real one than the gap without."], "structure": {"cell": {"a": 8.078, "c": 6.367}, "sites": [["Cs", "2c", 0, 0.5, 0.5], ["Pb", "2a", 0, 0, 0], ["I", "2b", 0, 0, 0.5], ["Br", "4g", 0.175, 0.675, 0]], "relaxed_in": "r²SCAN+rVV10", "starting_structure": "a calculated one, made by putting other elements into a structure from the Materials Project or the Crystallography Open Database and relaxing it with the learned potential PET-OMat"}, "values": {"filled_shells": {"Cs 5p": {"electrons_per_atom": 6.0, "centre_eV": -7.93, "lower_mark_eV": -8.0, "upper_mark_eV": -7.9}, "Pb 6s": {"electrons_per_atom": 2.0, "centre_eV": -7.18, "lower_mark_eV": -9.1, "upper_mark_eV": -1.3}, "Pb 6p": {"electrons_per_atom": 1.5, "centre_eV": null, "lower_mark_eV": null, "upper_mark_eV": -2.1}, "I 5p": {"electrons_per_atom": 5.4, "centre_eV": -1.91, "lower_mark_eV": -3.3, "upper_mark_eV": -1.3}, "Br 4p": {"electrons_per_atom": 5.5, "centre_eV": -2.19, "lower_mark_eV": -3.6, "upper_mark_eV": -1.3}}, "shares_within_0.3_eV_of_the_valence_band_top_percent": {"Br 4p": 44, "Pb 6s": 26, "I 5p": 24, "Pb 6p": 4, "the rest": 1}, "shares_within_0.3_eV_of_the_conduction_band_bottom_percent": {"Pb 6p": 82, "I 5p": 3, "Br 4p": 2, "the rest": 13}, "shares_of_the_highest_filled_state_percent": {"Br 4p": 45, "Pb 6s": 28, "I 5p": 27}, "shares_of_the_lowest_empty_state_percent": {"Pb 6p": 87, "the rest": 13}}, "ground_state": {"method": "r²SCAN+rVV10", "program": "our DFT code", "energy_above_hull_meV_per_atom": 21, "magnetic_order": "none"}, "notes_on_the_results": {"notes": ["Part of Pb 6p lies far down, among the s bands, which pull its lower mark down to −13.7 eV, and can pull its centre too, which comes out at −4.34 eV, so neither is given as a value.", "The highest energy at which Cs 5p holds most of the states is −7.83 eV, with no empty range between that and the next filled states."]}, "run_times": {"this_property": ["Our DFT code, r²SCAN+rVV10 single point with density of states (10 atoms, 36 k-points, 441-point k-mesh for the density of states): 10 s on 16 vCPUs (AMD EPYC)."]}}